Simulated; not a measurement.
{"formula": "SnS2", "space_group": "P-3m1", "property": "Seebeck coefficient against doping and temperature", "of": {"carriers": "holes"}, "method": {"name": "Boltzmann equation at a constant relaxation time, on HSE06's bands with spin–orbit coupling, as our own script fitted them to its levels and r²SCAN's", "program": "The DFT code and BoltzTraP2 26.3.1", "known_error": "In our only tests with gaps over 1 eV in r²SCAN, on three oxides and TiCoSb, whose gaps reach 2.2 eV, it fell short of all 14 measured coefficients, typically by a third."}, "notes": ["BoltzTraP2 interpolated the bands from 527 k-points that symmetry leaves distinct, and misses further points near the edges by about 2 meV.", "Each mass is that of one parabolic band with as many holes and the same conductivity or Seebeck coefficient.", "The values without an axis are for grains of all orientations side by side.", "While one sign of carrier conducts, the coefficient depends on how the relaxation time changes with energy, and not on its length. The second set of values has scattering in proportion to the density of states, which in doped crystals missed measurements by more, nearly always falling short, and sometimes had the wrong sign.", "Doping only moves the Fermi level in the static crystal's bands, which is crude at 10²¹ per cm³. Phonon drag and polarons are left out, and whether the crystal can be so doped or so heated isn't calculated.", "The remaining notes are on the crystal's structure and ground state.", "The gap in r²SCAN+rVV10 is typically 20 to 30% too narrow, by our tests."], "caution": "Some of these results are doubtful; see the notes after them.", "values": {"net_doping_per_cm3": [1e+18, 1e+19, 1e+20, 1e+21], "seebeck_coefficient_microvolt_per_K": {"300 K": [718, 520, 323, 144], "600 K": [811, 613, 415, 225], "900 K": [864, 666, 468, 274]}, "seebeck_coefficient_with_scattering_by_density_of_states_microvolt_per_K": {"300 K": [682, 484, 288, 111], "600 K": [762, 564, 366, 175], "900 K": [814, 616, 418, 226]}, "seebeck_coefficient_by_axis_microvolt_per_K": {"a": {"300 K": [777, 579, 381, 186], "600 K": [849, 650, 452, 252], "900 K": [885, 687, 489, 290]}, "c": {"300 K": [686, 488, 291, 108], "600 K": [771, 572, 375, 187], "900 K": [834, 636, 438, 248]}}, "conductivity_over_relaxation_time_1e18_per_ohm_m_s": {"300 K": [0.019, 0.19, 1.9, 18], "600 K": [0.018, 0.18, 1.8, 18], "900 K": [0.017, 0.17, 1.7, 17]}, "conductivity_over_relaxation_time_by_axis_1e18_per_ohm_m_s": {"a": {"300 K": [0.0099, 0.099, 1.0, 13], "600 K": [0.014, 0.14, 1.4, 16], "900 K": [0.016, 0.16, 1.6, 16]}, "c": {"300 K": [0.037, 0.37, 3.6, 29], "600 K": [0.026, 0.26, 2.6, 23], "900 K": [0.021, 0.21, 2.1, 20]}}, "fermi_level_below_the_valence_band_top_eV": {"300 K": [-0.16, -0.1, -0.04, 0.05], "600 K": [-0.36, -0.24, -0.12, 0.01], "900 K": [-0.59, -0.41, -0.23, -0.04]}, "conductivity_mass_in_electron_masses": {"300 K": [1.5, 1.5, 1.5, 1.5], "600 K": [1.5, 1.5, 1.5, 1.6], "900 K": [1.6, 1.6, 1.6, 1.6]}, "seebeck_mass_in_electron_masses": {"300 K": [5.7, 5.7, 5.7, 5.8], "600 K": [5.9, 5.9, 5.9, 5.9], "900 K": [5.9, 5.9, 5.9, 5.9]}, "highest_power_factor_over_relaxation_time_1e10_W_per_m_K2_s": {"300 K": 38, "600 K": 91, "900 K": 130}, "doping_at_that_power_factor_per_cm3": {"300 K": 1e+21, "600 K": 1e+21, "900 K": 1e+21}, "seebeck_coefficient_at_that_power_factor_microvolt_per_K": {"300 K": 144, "600 K": 225, "900 K": 274}, "gap_of_these_bands_eV": 2.31}, "structure": {"cell": {"a": 3.661, "c": 5.965}, "sites": [["Sn", "1a", 0, 0, 0], ["S", "2d", "1/3", "2/3", 0.2455]], "relaxed_in": "r²SCAN+rVV10", "starting_structure": "a calculated one from the Materials Project"}, "ground_state": {"method": "r²SCAN+rVV10", "program": "dft", "energy_above_hull_meV_per_atom": 0, "magnetic_order": "none"}, "notes_on_the_results": {"notes": ["The bands are r²SCAN's, corrected by a fit to HSE06's own levels at 85 k-points. Near the edges the fit misses a point that is left out of it by about 11 meV, on average.", "The bands have a gap of 2.32 eV, against a gap of 1.76 eV in r²SCAN with spin–orbit coupling.", "Within 0.3 eV of their top, the valence bands have maxima at a point near k = (0.07, 0.07, 0) (one valley), at a point near k = (0.17, 0, 0.08) (6 valleys, 0.08 eV lower) and at A (one valley, 0.20 eV lower). Here k is in the reciprocal axes of the conventional cell. Valleys with a barrier of under 15 meV between them count as one.", "The highest power factor is sought among the dopings of 10¹⁷ to 10²¹ per cm³ that give the coefficient the carriers' own sign, and leave the Fermi level within 0.5 eV of the gap. At 300, 600 and 900 K it is still rising at one of those limits."]}, "run_times": {"this_property": ["r²SCAN single point, 2 runs (3 atoms): 2 s (196 k-points) and 5 s (700 k-points) on 4 vCPUs (AMD EPYC).", "r²SCAN single point with band energies, 3 runs (3 atoms, 196 k-points): from 2 s (bands at 15 k-points) to 4 s (bands at 32 k-points) on 4 vCPUs, summing to 10 s.", "r²SCAN+SOC single point with band energies, 5 runs (3 atoms, 196 k-points): from 8 s (bands at 17 k-points) to 22 s (bands at 153 k-points) on 4 vCPUs (AMD EPYC), summing to 66 s.", "r²SCAN+SOC single point with band energies (3 atoms, 196 k-points, bands at 212 k-points): 11 s on 16 vCPUs (AMD EPYC).", "Gaussian-process model of a hybrid's correction to the bands, 4 runs: 2 s each on 4 vCPUs (AMD EPYC), summing to 8 s.", "HSE06+SOC single point with band energies, 3 runs (3 atoms, 100 k-points, light settings): from 2.1 min (bands at 20 k-points) to 3.6 min (bands at 28 k-points) on 16 vCPUs (AMD EPYC), summing to 7.9 min.", "BoltzTraP2, band interpolation and Boltzmann transport (3 atoms, 6 bands, 527 irreducible k-points): 12 s on 4 vCPUs (AMD EPYC).", "BoltzTraP2, band interpolation and search for valleys (3 atoms, 6 bands, 527 irreducible k-points): 9 s on 4 vCPUs (AMD EPYC).", "Together these used 2.3 vCPU-hours."]}}